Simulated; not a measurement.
{"formula": "Ti3Nb2Zn3", "space_group": "Immm", "property": "plasma frequency and Fermi velocity", "method": {"name": "r²SCAN", "program": "The DFT code and BoltzTraP2 26.3.1", "known_error": "In our tests on 28 metals, its plasma frequencies missed the measured ones by 13% in the median and were mostly too high, most of all in the magnets Fe and FeSn, at 1.7 and 2.6 times the measured."}, "notes": ["BoltzTraP2 interpolated the bands from 1598 irreducible k-points. The sums over the Fermi surface are at 300 K, without spin–orbit coupling, averaged over magnetic domains. The plasma frequency is Drude's, unscreened. All electrons are taken to have one mean free path λ, which isn't calculated. Correlations that make electrons heavier are left out.", "These are the figures of the magnetic order that is given, and can change much with that order.", "The remaining notes are on the crystal's structure and ground state.", "r²SCAN can give a metal moments that are too large, or that the real one lacks, and can choose the wrong order."], "caution": "The crystal's structure or ground state is in some doubt; see the notes after the results.", "structure": {"cell": {"a": 4.004, "b": 3.872, "c": 16.687}, "sites": [["Ti", "2a", 0, 0, 0], ["Ti", "4j", 0.5, 0, 0.1175], ["Nb", "4i", 0, 0, 0.2465], ["Zn", "2c", 0.5, 0.5, 0], ["Zn", "4j", 0.5, 0, 0.3761]], "relaxed_in": "r²SCAN", "starting_structure": "a calculated one from the Alexandria database"}, "values": {"plasma_frequency_eV": 3.13, "rms_fermi_velocity_1e5_m_per_s": 2.97, "resistivity_times_mean_free_path_1e-16_ohm_m2": 15.8, "lowest_plasma_frequency_eV": 1.88, "highest_plasma_frequency_eV": 4.24, "resistivity_times_mean_free_path_along_best_axis_1e-16_ohm_m2": 8.83, "resistivity_times_mean_free_path_along_worst_axis_1e-16_ohm_m2": 39.5}, "ground_state": {"method": "r²SCAN", "program": "dft", "energy_above_hull_meV_per_atom": 60, "magnetic_order": "antiferromagnetic", "kind_of_order_is_decided_in_this_method": false}, "notes_on_the_results": {"notes": ["The plasma frequency is 4.24 eV along a, 2.82 along b and 1.88 along c, with a root mean square of 3.13. On their own k-mesh, these sums have 0.69 states per eV and atom at the Fermi level.", "The resistivity times λ is 8.83 × 10⁻¹⁶ Ω m² along a, 19.4 along b and 39.5 along c, with a harmonic mean of 15.8.", "The remaining notes are on the crystal's structure and ground state.", "The magnetic order is undecided, since the lowest states are too close to rank with confidence."]}, "run_times": {"this_property": ["r²SCAN single point with band energies, 9 runs (16 atoms, 400 k-points, spin-polarised): from 37 s (bands at 86 k-points) to 1.8 min (bands at 320 k-points) on 16 vCPUs (AMD EPYC), summing to 11 min.", "BoltzTraP2, band interpolation and Boltzmann transport, 4 runs (16 atoms, 22 bands): from 4 s (86 irreducible k-points) to 15 s (1,598 irreducible k-points) on 4 vCPUs (Intel Xeon), summing to 28 s.", "Together these used 3.0 vCPU-hours."]}}